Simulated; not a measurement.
{"formula": "Ba2MnB6O12", "space_group": "R-3", "property": "magnetic ordering temperature, exchange couplings and magnons", "method": {"name": "r²SCAN+U (U = 1.7 eV on Mn) fit to collinear orders' energies, with a classical Monte Carlo", "program": "The DFT code and UppASD 6.0.2", "known_error": "On oxides and fluorides with a U it was mostly too low, and came within a quarter of the measured ordering temperature for 7 of 9 in our first test but only 1 of 11 in a second, where it gave 0.1 to 2 times the measured one, and it was far too high for a ferromagnetic iodide."}, "notes": ["These values belong to the calculated collinear order, which may well not be the real one, and another order would have others.", "The couplings are from the energies of collinear orders, with the relaxed crystal held. 6 runs were made, in cells of up to 42 atoms. The k-meshes have 24 to 25 points.", "The model leaves out anisotropy, which can hold a collinear order against a small gain.", "The Curie–Weiss temperature is much rougher than an ordering temperature, and can have the wrong sign where couplings compete.", "A coupling's neighbours are the number of such pairs that an atom of its first site has, on average.", "With the same couplings, quantum spins S would have mean-field and Curie–Weiss temperatures (S + 1)/S times as large as these classical ones.", "With a U the couplings and magnons may still be too strong. Classical spins order too low, which can hide that in the temperature.", "The remaining notes are on the crystal's structure and ground state.", "In our tests on oxides of divalent Mn or Ni, the gap in r²SCAN with a U was mostly too narrow, by up to 1.8 eV.", "r²SCAN+U can choose the wrong magnetic order, or give one to a crystal that really has none."], "caution": "Some of these results are doubtful; see the notes after them.", "structure": {"cell": {"a": 7.118, "c": 16.914}, "sites": [["Ba", "6c", 0, 0, 0.2106], ["Mn", "3a", 0, 0, 0], ["B", "18f", 0.0523, 0.2217, 0.5873], ["O", "18f", 0.0023, 0.7598, 0.0828], ["O", "18f", 0.0497, 0.2133, 0.4114]], "relaxed_in": "r²SCAN+U (U = 1.7 eV on Mn)", "starting_structure": "a measured one from the Crystallography Open Database"}, "values": {"curie_temperature_K": null, "mean_field_temperature_K": null, "curie_weiss_temperature_K": -0.64, "model_keeps_the_order": false, "magnon_bandwidth_meV": null, "mean_spins_with_what_they_induce_μB": {"Mn": 5.0}, "chief_couplings": [{"pair": "Mn–Mn", "distance_Å": 6.98, "neighbours": 6, "J_meV": 0.0}, {"pair": "Mn–Mn", "distance_Å": 7.12, "neighbours": 6, "J_meV": -0.02}]}, "ground_state": {"method": "r²SCAN+U", "program": "dft", "energy_above_hull_meV_per_atom": 0, "magnetic_order": "ferromagnetic", "kind_of_order_is_decided_in_this_method": false}, "notes_on_the_results": {"notes": ["They are fitted to E = −Σ J e·e over pairs of unit vectors, so a positive J favours parallel spins. There are 2 couplings, out to 7.1 Å, which take in those of longer bonds. The fit misses the energies by 0.00 meV per spin, where those energies span 0.11 meV per spin. One of the orders lies 0.11 meV per spin below the calculated order.", "All of one atom's couplings add up to: Mn −0.17 meV.", "Cooled in UppASD, the model ends in a spiral or canted state, 0.12 meV per spin below this order. In that state the Mn–Mn pairs at 6.98 Å that are parallel in this order have a mean cosine of −0.06, and the Mn–Mn pairs at 7.12 Å that are parallel in this order have a mean cosine of −0.50.", "In a classical Monte Carlo (UppASD) the cooled state orders at 0.10 K, against 0.26 K in mean field. Since that state isn't the collinear order that was calculated, neither of its temperatures is given as a value. Many other orders have almost the same energy, and the order in which the simulated sample began may only be frozen in, so the Monte Carlo's figure is an upper bound.", "The remaining notes are on the crystal's structure and ground state.", "The magnetic order is undecided, since the lowest states are too close to rank with confidence.", "The gap depends on the order: in r²SCAN+U and on the same k-points, another state, with opposed spins and no net moment, has a gap that is 0.11 eV wider."]}, "run_times": {"this_property": ["r²SCAN+U single point, 6 runs (42 atoms, spin-polarised): from 12 s (25 k-points) to 33 s (24 k-points) on 16 vCPUs (AMD EPYC), summing to 2.0 min.", "UppASD, classical Heisenberg Monte Carlo temperature scan with the model's ground state (1 spin and 6 couplings per cell, supercells of some thousands of spins): 2.9 min on 16 vCPUs (Intel Xeon).", "Together these used 77 vCPU-minutes."]}}